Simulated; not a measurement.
{"formula": "GaSn2", "space_group": "C2/m", "property": "relaxed structure and formation energy", "method": {"name": "r²SCAN", "program": "dft", "known_error": "On alloys and other crystals with few anions or none in our tests, it missed measured formation enthalpies by 0.05 eV per atom and volumes by 1.5% on average. Its competing phases and elements may have used any of our builds. Put on one zero, their energies agreed within 0.13 meV per atom in nine of ten, but about one magnetic run in fifty ended in another state."}, "notes": ["DFT took every step of the relaxation. No distortion of lower symmetry was looked for, except any that an order of spins or orbitals brings, so the crystal may be unstable against one.", "The values with spin–orbit coupling rest on a further run, with no atom moved. All the others leave it out.", "The hull is built from a list of measured and predicted phases of these elements, in the same method. Most of those were relaxed by a learned potential and then loosely by DFT, which in a few left the potential's cell as it was.", "The states at the Fermi level are averaged over about 0.1 eV.", "The formation energy is relative to α-Ga and grey Sn.", "Our list of phases has no other structure of this formula, so none was compared.", "r²SCAN puts grey tin, the reference for Sn, about 0.1 eV per atom too far below white tin, the metal (against the real difference in Mehl et al., arXiv:2010.07168). So a metal's formation energy can be about 0.1 eV too high for each Sn atom, as our fit to measured intermetallics also finds, with a wide scatter. That changes its energy above the hull only where elemental Sn is a competing phase."], "caution": "Some of these results are doubtful; see the notes after them.", "values": {"formation_energy_eV_per_atom": 0.214, "energy_above_hull_meV_per_atom": 214, "cohesive_energy_eV_per_atom": 2.91, "band_gap_eV": 0.0, "states_at_fermi_level_per_eV_per_atom": 0.49, "unenhanced_sommerfeld_coefficient_mJ_per_K2_per_mol_of_atoms": 1.15, "density_g_per_cm3": 6.87, "volume_Å3_per_atom": 24.76, "magnetic_order": "none", "formation_energy_with_spin_orbit_eV_per_atom": 0.218, "band_gap_with_spin_orbit_eV": 0.0, "states_at_fermi_level_with_spin_orbit_per_eV_per_atom": 0.49, "dimensions_of_bonding": 3, "is_polar": false, "nearest_neighbours_Å": {"Ga–Sn": 2.93}, "neighbours": {"Ga": "6 Sn (4 at 2.93 and 2 at 3.04 Å)", "Sn": "3 Ga (2 at 2.93 and 1 at 3.04 Å) and 7 Sn (1 at 3.14, 2 at 3.36 and 4 at 3.46 Å)"}, "shortest_distances_of_other_pairs_Å": {"Ga–Ga": 3.46}, "lowest_mixture_of_other_formulas": [{"formula": "Sn", "share_of_atoms": 0.667}, {"formula": "Ga", "share_of_atoms": 0.333}], "energy_above_that_mixture_meV_per_atom": 214, "lower_form_from_a_second_start": {"space_group": "P-3m1", "cell": {"a": 4.129, "c": 5.089}, "sites": [["Ga", "1a", 0, 0, 0], ["Sn", "2d", "1/3", "2/3", 0.3065]]}}, "structure": {"cell": {"a": 5.426, "b": 4.287, "c": 6.941, "beta": 113.06}, "sites": [["Ga", "2a", 0, 0, 0], ["Sn", "4i", 0.2754, 0, 0.6937]], "relaxed_in": "r²SCAN", "before_relaxation": {"source": "a calculated one from the Alexandria database", "space_group": "C2/m", "cell": {"a": 5.701, "b": 3.376, "c": 7.972, "beta": 100.19}, "sites": [["Ga", "2a", 0, 0, 0], ["Sn", "4i", 0.2736, 0, 0.6878]]}}, "notes_on_the_results": {"notes": ["The crystal's relaxation moved far from the starting structure.", "Started from a learned potential's guess instead, DFT relaxes the crystal into another form, with space group P-3m1 and 25.05 Å³ per atom, which is 65 meV per atom lower, and which the energy above the hull doesn't count.", "Neighbours in that form: Ga has 6 Sn at 2.85 Å [octahedron]. Sn has 3 Ga at 2.85 Å and 3 Sn at 3.09 Å.", "The other values and the later notes are of the crystal, and not of that form.", "No lower state came from starting with parallel or opposed spins."]}, "run_times": {"relaxation_and_ground_state": ["The learned potential PET-MAD, first guess at the structure, which DFT may not use (3 atoms): 17 s on 4 vCPUs (AMD EPYC).", "r²SCAN single point, 18 runs: from 7 s (3 atoms, 480 k-points, light settings) to 17 s (6 atoms, 288 k-points, spin-polarised, light settings) on 4 vCPUs, summing to 3.1 min.", "r²SCAN single point, 3 runs (6 atoms, spin-polarised, light settings): from 7 s (240 k-points) to 7 s (250 k-points) on 16 vCPUs, summing to 21 s.", "r²SCAN relaxation, 8 runs (3 atoms): from 9 s (192 k-points, 5 steps) to 40 s (605 k-points, 15 steps) on 4 vCPUs, summing to 3.6 min.", "r²SCAN relaxation, 2 runs (3 atoms): 19 s (2,880 k-points, 6 steps) and 21 s (2,816 k-points, 7 steps) on 16 vCPUs (AMD EPYC).", "r²SCAN single point with band energies (3 atoms, 648 k-points, bands at 783 k-points): 23 s on 4 vCPUs (AMD EPYC).", "r²SCAN single point with density of states (3 atoms, 2,023 k-points): 9 s on 16 vCPUs (AMD EPYC).", "r²SCAN+SOC single point with density of states (3 atoms, 2,023 k-points): 33 s on 16 vCPUs (AMD EPYC).", "Together these used 57 vCPU-minutes."]}}